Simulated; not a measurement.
{"conductor": "Al3Sc (L12)", "grain_boundary": "asymmetric 35.4° boundary (1 -4 1)/(-11 -4 5) (Σ27)", "guest": "Sc in place of Al", "series": ["Sc in place of Al at the asymmetric 35.4° boundary (1 -4 1)/(-11 -4 5) (Σ27) of Al3Sc (L12)", "1.88 guests per nm² at the asymmetric 35.4° boundary (1 -4 1)/(-11 -4 5) (Σ27) of Al3Sc (L12)"], "method_of_the_energies": "Plane-wave PAW DFT in our DFT code, at 0 K, without vibrations or spin–orbit coupling. The periodic cell has 388 atoms, and two boundaries about 16 Å apart, which an inversion makes alike. r²SCAN relaxed its atoms (to 0.015 eV/Å, on a coarser mesh, and without the program's test for saddles) and its third vector. The energies are single points on a mesh of 10 k-points in the whole zone, in a single layer along the normal, with a Gaussian smearing of 0.15 eV extrapolated to none, and with the search for lower electronic states on. Those in PBEsol and RPBE are on r²SCAN's structures, scaled evenly to each method's own bulk volume. The plane waves fade out smoothly around 450 eV in r²SCAN, 450 eV in PBEsol and 450 eV in RPBE. The segregation energy is the mean cost of moving a guest to the boundary from the perfect crystal, so a negative one favours the boundary. In the perfect crystal the guest is the same antisite, which needn't be the way in which the crystal takes up that excess. That cell is fixed, and has 144 sites and 56 k-points. Any of the host's formula units that are gained or lost count at the bulk's energy. The clean boundary has the same cutoffs and k-points.", "method_of_the_resistance": "Landauer transmission at zero bias between two semi-infinite perfect crystals, from plane-wave PAW DFT in our DFT code, in r²SCAN, PBEsol and LAK (the meta-GGA of Lebeda, Aschebrock and Kümmel), all on one structure. The junction's potential comes from a slab of 570 atoms, with about 15 Å or more of each crystal, k-points that span 38 Å or more, a Gaussian smearing of 0.1 eV and no search for lower electronic states. Each crystal's potential comes from a bulk run of its own. The plane waves fade out smoothly around 330 eV in r²SCAN, 300 eV in PBEsol and 570 eV in LAK. The conductance per area, G, is averaged over the electrons' energies at 300 K, with the atoms at rest, and is summed over 26 inequivalent k-points in r²SCAN, on a fixed mesh of 8×6. With G₁ and G₂ the perfect crystals' ballistic conductances, the specific resistance is 1/G − (1/G₁ + 1/G₂)/2, a formula that takes the arriving electrons' directions to be randomised. 1 fΩ m² is 10⁻¹⁵ Ω m². The junction is one boundary of the periodic cell, cut midway to the next on each side, and not relaxed again. The program's second, refined self-consistent run was left out.", "structure_found_by": "The clean boundary is the lowest that r²SCAN relaxed after a search on learned potentials. Each of its repeats was given 4 guests. 4 independent searches, and one more from their best, made 10,136 trials on the learned NEP89 and PET-MAD-XS, many with annealing, that varied the guests' places and the host's atoms. The learned PET-MAD ranked the best, and another learned potential annealed the lowest again. r²SCAN relaxed 15 candidates, and this is the lowest that ended soundly, as the relaxation's mesh ranked them. No larger repeat was tried, and the search kept the boundary to a layer about 10 Å thick. The host could rebuild, so the added resistance includes any change of the host's own form, and the segregation energy any gain that the clean boundary's search had missed. A guest here is one more Sc atom and one Al atom fewer, on no fixed site.", "tests": "For three lone O and C atoms at such boundaries in Ru and Cu, finer meshes at the boundary changed the segregation energy by at most 0.025 eV (2.5%). A finer sum over k-points, with 15 Å of each crystal in place of 11, changed the added resistance by at most 3% of itself. Thicker grains weren't tested with a guest. Without one, grains about 1.7 times as thick changed the resistance by 7% in MoSi2, by 4% in Cu and by under 2% in seven other conductors. On 15 ordered grain boundaries in 11 conductors, 25 Å of each crystal in the slab changed the resistance by at most 0.5%. As a second code, SIESTA with TBtrans repeated 21 of our smaller general boundaries and faults in PBEsol, on the same structures and by the same formula. Of those, 9 had guests, and all were drawn at random. Our DFT code's whole resistance differed from SIESTA's by a median 0.9%, and by at most 19%.", "lab_check": "We found no usable measurement of what a known amount of an impurity adds to a boundary's resistance. On elemental metals' clean boundaries this method missed its lab check, as in earlier studies, since real polycrystals resisted up to several times as much. These energies haven't been compared with measurements.", "geometry": {"chosen": "At random, from the boundaries with unlike planes on the two sides that fit a small periodic cell, are turned by over 15° and lie over 10° from a symmetric one, leaving out those near Σ3 to Σ11. It stands for a general boundary, but isn't a draw from a real film's.", "lower grain": {"plane": "(1 -4 1)", "along_x": "[-1 -1 -3]"}, "upper grain": {"plane": "(-11 -4 5)", "along_x": "[-1 -1 -3]"}, "disorientation_deg": 35.4, "that_smallest_equivalent_rotation's_axis_from_the_boundary's_normal_deg": 18, "sigma": 27, "largest_strain_of_either_grain_in_the_plane_percent": 0.0, "r²SCAN_lattice_constants_A": [4.087, 4.087, 4.087]}, "doubts": ["The added resistance includes any change of the host's own form, which wasn't told apart from the guests' effect."], "guests_per_nm2": 1.88, "Sc_atoms_beyond_the_formula's_per_nm2": 2.5, "segregation_energy_eV": {"r²SCAN": -1.43, "PBEsol": -1.26, "RPBE": -1.21}, "resistance": {"r²SCAN": {"specific_resistance_fOhm_m2": 1.87, "conductance_per_fOhm_m2": 0.2763, "perfect_crystal's_ballistic_conductance_per_fOhm_m2": {"lower grain": 0.577, "upper grain": 0.565}, "percent_of_channels_reflected": {"lower grain": 52.1, "upper grain": 51.1}, "percent_that_must_reflect_for_want_of_a_channel_at_the_same_wavevector_of_this_cell": {"lower grain": 6.0, "upper grain": 4.0}, "change_in_the_resistance_on_every_other_k_point_percent": 1.8}, "PBEsol": {"specific_resistance_fOhm_m2": 1.86, "conductance_per_fOhm_m2": 0.2777, "perfect_crystal's_ballistic_conductance_per_fOhm_m2": {"lower grain": 0.579, "upper grain": 0.568}, "percent_of_channels_reflected": {"lower grain": 52.1, "upper grain": 51.1}, "percent_that_must_reflect_for_want_of_a_channel_at_the_same_wavevector_of_this_cell": {"lower grain": 6.0, "upper grain": 4.0}, "change_in_the_resistance_on_every_other_k_point_percent": 1.7}, "LAK": {"specific_resistance_fOhm_m2": 1.87, "conductance_per_fOhm_m2": 0.2756, "perfect_crystal's_ballistic_conductance_per_fOhm_m2": {"lower grain": 0.576, "upper grain": 0.563}, "percent_of_channels_reflected": {"lower grain": 52.2, "upper grain": 51.0}, "percent_that_must_reflect_for_want_of_a_channel_at_the_same_wavevector_of_this_cell": {"lower grain": 6.0, "upper grain": 4.0}, "change_in_the_resistance_on_every_other_k_point_percent": 1.5}}, "its_range_across_methods_as_percent_of_their_mean": 0.8, "resistivity_that_one_such_boundary_across_a_line_every_10_nm_would_add_uOhm_cm": {"r²SCAN": 18.7, "PBEsol": 18.6, "LAK": 18.7}, "the_clean_boundary": {"r²SCAN_energy_J_m2": 1.17, "specific_resistance_fOhm_m2": {"r²SCAN": 1.77, "PBEsol": 1.74, "LAK": 1.78}}, "added_resistance": {"fOhm_m2": {"r²SCAN": 0.101, "PBEsol": 0.113, "LAK": 0.089}, "as_percent_of_the_clean": {"r²SCAN": 5.7, "PBEsol": 6.5, "LAK": 5.0}, "agreement": "Every method has the resistance rise.", "fOhm_m2_on_every_other_k_point": {"r²SCAN": 0.135, "PBEsol": 0.145, "LAK": 0.123}}, "the_boundary": {"about": "In r²SCAN, against the perfect crystal with as many atoms, so that the excess volume and the changes in pairs include the change of composition. An atom is disturbed if its dozen or so nearest neighbours lie, as a root mean square, over 0.29 Å from their places on either side, where one of the wrong element counts as missing. A guest's neighbours reach to 1.25 times its shortest bond to another element, allowing for the atoms' sizes.", "the_guest_in_the_bulk": {"sort": "in an atom's place", "neighbours_A": [["Al", 2.91], ["Al", 2.91], ["Al", 2.91], ["Al", 2.91], ["Al", 2.91], ["Al", 2.91], ["Al", 2.91], ["Al", 2.91], ["Sc", 2.97], ["Sc", 2.97], ["Sc", 2.97], ["Sc", 2.97]], "Voronoi_volume_A3": 17.8}, "with_the_guests": {"repeat's_area_A2": 212.6, "excess_volume_A3_per_A2": 0.57, "disturbed_atoms_per_nm2": 38.1, "thickness_of_their_layer_A": 7.9, "change_in_pairs_within_3.49_A_per_nm2": {"Al–Al": -23.5, "Al–Sc": 1.4, "Sc–Sc": 7.5}, "shortest_distances_A": {"Al–Al": {"here": 2.52, "in_the_bulk": 2.89}, "Al–Sc": {"here": 2.71, "in_the_bulk": 2.89}, "Sc–Sc": {"here": 3.0, "in_the_bulk": 4.09}}, "roomiest_hole's_distance_to_its_atoms_A": {"here": 2.47, "in_the_bulk": 2.04}}, "clean": {"repeat's_area_A2": 212.6, "excess_volume_A3_per_A2": 0.44, "disturbed_atoms_per_nm2": 32.5, "thickness_of_their_layer_A": 7.0, "change_in_pairs_within_3.49_A_per_nm2": {"Al–Al": -8.9, "Al–Sc": -9.4, "Sc–Sc": 3.3}, "shortest_distances_A": {"Al–Al": {"here": 2.54, "in_the_bulk": 2.89}, "Al–Sc": {"here": 2.73, "in_the_bulk": 2.89}, "Sc–Sc": {"here": 3.22, "in_the_bulk": 4.09}}, "roomiest_hole's_distance_to_its_atoms_A": {"here": 2.42, "in_the_bulk": 2.04}}}, "structure": {"repeat_in_the_plane_A": [[13.5538, 0.0, 0.0], [-6.1608, 15.6828, 0.0]], "lower_crystal": {"fills_the_heights_below_A": -0.241, "vectors_A": [[2.4643, 5.2276, 0.0], [-11.0895, 5.2276, 0.0], [-3.6965, -1.4521, 0.9632]], "atoms_A": [["Sc", -0.616, 6.68, -0.963], ["Al", -3.08, 6.244, -2.408], ["Al", -3.08, 7.841, 0.0], ["Al", -1.848, 8.858, -2.408]]}, "atoms_between_A": [["Al", 8.007, 2.623, -0.024], ["Sc", 9.247, 5.241, -0.021], ["Al", -3.08, 7.841, 0.0], ["Sc", 6.777, 0.0, 0.0], ["Sc", -1.854, 10.442, 0.021], ["Al", -0.614, 13.06, 0.024], ["Al", -0.609, 1.885, 0.462], ["Al", 0.625, 4.507, 0.465], ["Al", 1.853, 7.108, 0.483], ["Al", 5.545, 14.952, 0.489], ["Al", 4.318, 12.335, 0.493], ["Al", 3.079, 9.719, 0.493], ["Al", 4.302, 1.164, 0.92], ["Sc", 5.55, 3.783, 0.931], ["Al", 6.783, 6.399, 0.944], ["Sc", -3.082, 14.222, 0.971], ["Al", -4.326, 11.602, 0.979], ["Sc", 8.012, 8.995, 0.982], ["Al", 10.488, 3.055, 1.408], ["Al", -1.824, 5.679, 1.437], ["Al", 9.241, 0.448, 1.444], ["Al", 1.859, 13.52, 1.459], ["Al", 0.613, 10.885, 1.486], ["Al", -0.604, 8.269, 1.492], ["Sc", 1.822, 2.329, 1.921], ["Al", -5.565, 15.389, 1.924], ["Al", 3.076, 4.927, 1.938], ["Al", 5.541, 10.153, 1.954], ["Sc", 4.315, 7.546, 1.955], ["Sc", 6.753, 12.764, 1.969], ["Al", 8.024, 4.224, 2.376], ["Al", -0.594, 14.683, 2.38], ["Al", 6.794, 1.615, 2.383], ["Al", 9.279, 6.841, 2.412], ["Al", -1.854, 12.038, 2.437], ["Al", -3.059, 9.441, 2.464], ["Sc", 11.692, 0.882, 2.876], ["Al", -0.612, 3.488, 2.883], ["Sc", 3.079, 11.337, 2.898], ["Sc", 0.625, 6.076, 2.913], ["Al", 4.292, 13.957, 2.922], ["Al", 1.853, 8.688, 2.93], ["Al", 4.309, 2.709, 3.297], ["Al", 3.036, 0.15, 3.301], ["Al", 5.559, 5.372, 3.327], ["Al", -4.333, 13.19, 3.351], ["Al", 8.011, 10.586, 3.418], ["Al", 6.798, 7.983, 3.42], ["Sc", 10.507, 4.639, 3.772], ["Al", 9.26, 2.047, 3.861], ["Sc", 1.847, 15.146, 3.867], ["Al", 0.631, 12.542, 3.868], ["Sc", -0.594, 9.879, 3.943], ["Al", -1.765, 7.255, 4.001], ["Al", 6.714, 14.393, 4.339], ["Al", 4.323, 9.143, 4.375], ["Al", 3.038, 6.559, 4.388], ["Al", 5.475, 11.746, 4.402], ["Al", 0.545, 1.311, 4.412], ["Al", 1.745, 3.857, 4.421], ["Sc", -1.874, 13.765, 4.712], ["Al", 5.58, 0.596, 4.723], ["Sc", 6.809, 3.285, 4.765], ["Al", 8.082, 5.824, 4.792], ["Sc", 9.287, 8.418, 4.867], ["Al", -3.016, 11.106, 4.95], ["Al", 1.905, 10.306, 5.199], ["Al", 11.783, 2.516, 5.286], ["Al", 4.29, 15.593, 5.339], ["Al", 3.008, 13.019, 5.368], ["Al", -0.563, 5.034, 5.488], ["Al", 4.223, 4.238, 5.514], ["Al", 0.617, 7.632, 5.516], ["Sc", 3.04, 1.586, 5.667], ["Al", -4.399, 14.825, 5.671], ["Sc", 7.912, 12.273, 5.732], ["Sc", 5.527, 6.832, 5.764], ["Al", 6.742, 9.526, 5.853], ["Al", 10.625, 6.068, 6.18], ["Al", -0.512, 11.812, 6.209], ["Al", 9.272, 3.656, 6.218], ["Al", 8.048, 1.166, 6.273], ["Al", 5.384, 13.335, 6.757], ["Al", 3.177, 8.103, 6.831], ["Sc", 12.889, 0.082, 6.846], ["Sc", 2.1, 5.424, 6.873], ["Sc", 4.215, 10.729, 6.88], ["Al", 5.479, 2.123, 6.894], ["Sc", -1.585, 9.012, 6.996], ["Al", 9.237, 10.26, 7.102], ["Sc", -0.029, 14.784, 7.406], ["Sc", 0.322, 2.853, 7.457], ["Sc", -3.018, 12.983, 7.465], ["Al", 7.571, 5.64, 7.553], ["Al", 1.269, 10.062, 7.642], ["Al", 10.903, 2.005, 7.713], ["Al", 9.416, 7.633, 7.787], ["Al", 2.071, 12.639, 7.906], ["Al", 5.088, 4.742, 7.918], ["Al", 3.027, 2.891, 8.046], ["Sc", 3.359, 15.145, 8.062], ["Al", 6.803, 11.003, 8.139], ["Al", 1.084, 7.564, 8.472], ["Sc", -1.24, 6.017, 8.511], ["Sc", 6.124, 7.99, 8.613], ["Al", 9.9, 4.549, 8.688], ["Sc", 7.485, 2.889, 8.719], ["Al", -0.42, 12.184, 8.801], ["Al", 7.604, 13.721, 8.815], ["Sc", 2.283, 0.092, 8.95], ["Al", -2.624, 10.726, 9.158], ["Al", 4.935, 1.356, 9.235], ["Al", 3.571, 6.524, 9.316], ["Al", 8.529, 9.416, 9.491], ["Al", 1.212, 4.884, 9.509], ["Sc", 4.892, 12.701, 9.554], ["Al", 12.203, 3.388, 9.743], ["Al", 2.578, 10.966, 9.832], ["Al", 7.343, 0.26, 9.957], ["Al", 9.784, 1.798, 10.005], ["Al", -2.518, 8.189, 10.03], ["Al", -1.386, 14.443, 10.032], ["Sc", -0.067, 9.634, 10.058], ["Al", 6.204, 5.214, 10.304], ["Sc", 8.601, 6.666, 10.305], ["Al", -3.718, 12.989, 10.314], ["Sc", 12.353, 0.533, 10.374], ["Sc", 3.721, 3.749, 10.529], ["Al", 1.198, 2.207, 10.542], ["Al", 4.978, 9.987, 10.571], ["Al", 7.399, 11.587, 10.66], ["Al", 2.448, 8.495, 10.827], ["Sc", 1.21, 13.297, 10.996], ["Al", 3.686, 14.822, 11.005], ["Al", -0.05, 7.0, 11.016], ["Al", 11.064, 5.509, 11.137], ["Al", 8.6, 3.976, 11.261], ["Al", 6.158, 2.502, 11.409], ["Al", -1.277, 11.835, 11.417], ["Al", 3.605, 0.999, 11.58], ["Al", -4.966, 15.18, 11.676], ["Sc", -3.727, 10.355, 11.717], ["Al", 7.316, 8.841, 11.729], ["Sc", 4.906, 7.348, 11.78], ["Al", 6.129, 13.717, 11.942], ["Al", 2.435, 5.877, 11.945], ["Sc", -0.014, 4.376, 12.12], ["Al", 3.67, 12.185, 12.122], ["Al", 11.084, 2.799, 12.211], ["Al", 1.202, 10.694, 12.348], ["Sc", 8.555, 1.333, 12.468], ["Al", -0.053, 15.501, 12.496], ["Al", -1.271, 9.172, 12.544], ["Al", 9.814, 7.682, 12.683], ["Sc", -2.499, 14.027, 12.765], ["Al", 7.351, 6.191, 12.798], ["Al", 4.91, 4.7, 12.904], ["Al", 8.594, 12.566, 12.975], ["Al", 2.433, 3.183, 13.038], ["Al", -0.031, 1.654, 13.103], ["Sc", 6.122, 11.05, 13.141], ["Al", 3.665, 9.533, 13.234], ["Al", 11.081, 0.182, 13.312], ["Sc", 1.198, 8.022, 13.441], ["Al", 2.425, 14.343, 13.52], ["Al", -1.267, 6.514, 13.598], ["Sc", 9.82, 5.005, 13.706], ["Al", -0.018, 12.878, 13.724], ["Al", 7.359, 3.517, 13.877], ["Al", -2.487, 11.393, 13.988], ["Sc", 4.894, 2.014, 14.0], ["Al", 2.42, 0.523, 14.151], ["Al", 8.563, 9.865, 14.151], ["Al", 6.105, 8.371, 14.246], ["Sc", 7.367, 14.707, 14.347], ["Al", 3.665, 6.876, 14.372], ["Al", 4.897, 13.22, 14.519], ["Al", 1.2, 5.365, 14.532], ["Al", -1.258, 3.856, 14.654], ["Sc", 2.444, 11.708, 14.719], ["Al", 9.819, 2.349, 14.817], ["Al", -0.024, 10.215, 14.904], ["Al", 7.346, 0.845, 14.989], ["Sc", -2.505, 8.716, 15.08], ["Al", -1.265, 15.041, 15.158], ["Al", 8.58, 7.199, 15.209], ["Sc", 6.12, 5.698, 15.346], ["Al", -3.726, 13.555, 15.365], ["Al", 3.663, 4.198, 15.477], ["Al", 7.355, 12.054, 15.545], ["Sc", 1.206, 2.695, 15.601], ["Al", 4.89, 10.548, 15.696], ["Al", 12.293, 1.189, 15.754], ["Al", 2.444, 9.049, 15.843], ["Sc", 3.655, 15.373, 15.936], ["Al", -0.034, 7.545, 16.006], ["Al", 1.197, 13.883, 16.144], ["Al", 11.054, 6.042, 16.144]], "upper_crystal": {"fills_the_heights_above_A": 16.225, "vectors_A": [[-13.5538, 0.0, 0.0], [6.1608, -15.6828, 0.0], [-4.9287, -3.001, 0.3211]], "atoms_A": [["Sc", 9.822, -0.299, 15.984], ["Al", 7.358, -1.8, 16.144], ["Al", 7.358, 0.863, 15.021], ["Al", 8.59, -1.315, 13.576]]}}, "run_times": ["search for the boundary's low forms, on the learned potentials NEP89, PET-MAD-XS and PET-MAD, 5 runs: 9,199 to 9,299 s each on 32 vCPUs (AMD EPYC).", "anneals by molecular dynamics, and relaxations with a learned potential, and not DFT (388 atoms): 736 s on one shared H100.", "r²SCAN relaxation of a form of the boundary, in our DFT code, 15 runs (388 atoms): 104 to 479 s each on 32 vCPUs (AMD EPYC, AMD EPYC 9755, Intel Xeon).", "r²SCAN relaxation of the guest in the perfect crystal, in our DFT code (144 atoms): 11 s on one H100.", "r²SCAN single point of the perfect supercell, in our DFT code, 2 runs (144 atoms): 7 to 33 s each on one H100.", "r²SCAN single point of the guest in the perfect crystal, in our DFT code (144 atoms): 72 s on one H100.", "PBEsol relaxation of the bulk, in our DFT code (4 atoms): 6 s on 16 vCPUs (AMD EPYC).", "PBEsol single point of the guest in the perfect crystal, in our DFT code (144 atoms): 32 s on one H100.", "PBEsol single point of the perfect supercell, in our DFT code (144 atoms): 20 s on one H100.", "RPBE relaxation of the bulk, in our DFT code (4 atoms): 6 s on 16 vCPUs (AMD EPYC).", "RPBE single point of the guest in the perfect crystal, in our DFT code (144 atoms): 31 s on one H100.", "RPBE single point of the perfect supercell, in our DFT code (144 atoms): 21 s on one H100.", "r²SCAN single point of the bicrystal with its guests, in our DFT code (388 atoms): 89 s on one H100.", "r²SCAN single points of the grains' perfect crystals, in our DFT code (4 atoms): 12 s on one H200.", "PBEsol single point of the bicrystal with its guests, in our DFT code (388 atoms): 33 s on one H100.", "PBEsol single points of the grains' perfect crystals, in our DFT code (4 atoms): 10 s on one H200.", "RPBE single point of the bicrystal with its guests, in our DFT code (388 atoms): 36 s on one H100.", "RPBE single points of the grains' perfect crystals, in our DFT code (4 atoms): 11 s on one H200.", "r²SCAN single point of the bicrystal, in our DFT code (388 atoms): 55 s on one H100.", "PBEsol single point of the bicrystal, in our DFT code (388 atoms): 31 s on one H100.", "RPBE single point of the bicrystal, in our DFT code (388 atoms): 32 s on one H200.", "r²SCAN transmission in our DFT code, 2 runs (570 atoms): 378 to 380 s each on one H100.", "PBEsol transmission in our DFT code, 2 runs (570 atoms): 244 to 289 s each on one H100.", "LAK transmission in our DFT code, 2 runs (570 atoms): 1,071 to 1,100 s each on one H100."]}